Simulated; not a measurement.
{"formula": "LaGeF7", "space_group": "P2_1/c", "property": "spin–orbit splittings at the band edges", "method": {"name": "r²SCAN with spin–orbit coupling", "program": "dft", "known_error": "In our tests on 11 semiconductors with no atom heavier than tellurium, r²SCAN's split-off energies were typically 5% under the measured ones (in Carrier and Wei, arXiv:cond-mat/0403409), while its gaps are usually too narrow, and its spin splittings have had only one test against measurement (Sakano et al., arXiv:1205.3005)."}, "notes": ["The bands, and so the gap, were made self-consistent with spin–orbit coupling, with no atom moved.", "The crystal has an inversion, which with time reversal keeps every level twofold, so no band's spins are split.", "Coordinates of k are in the reciprocal axes of the conventional cell.", "The remaining notes are on the crystal's structure and ground state.", "The gap of a halide in r²SCAN is typically 25 to 35% too narrow, by our tests."], "values": {"r²SCAN_gap_without_the_coupling_eV": 7.24, "r²SCAN_gap_with_the_coupling_eV": 7.18, "valence_top_at": "Γ", "conduction_bottom_at": "near k = (0, 0.25, 0)", "valence_spin_splitting_meV": 0, "valence_spin_splitting_coefficient_α_eV_Å": 0, "conduction_spin_splitting_meV": 0, "conduction_spin_splitting_coefficient_α_eV_Å": 0}, "structure": {"cell": {"a": 9.117, "b": 5.436, "c": 12.211, "beta": 118.99}, "sites": [["La", "4e", 0.1902, 0.2388, 0.2618], ["Ge", "4e", 0.2772, 0.7438, 0.042], ["F", "4e", 0.0409, 0.63, 0.7234], ["F", "4e", 0.0519, 0.736, 0.9538], ["F", "4e", 0.2676, 0.5588, 0.1612], ["F", "4e", 0.2709, 0.0153, 0.1236], ["F", "4e", 0.2862, 0.0318, 0.4632], ["F", "4e", 0.289, 0.5699, 0.4249], ["F", "4e", 0.498, 0.2389, 0.3676]], "relaxed_in": "r²SCAN", "starting_structure": "a guess, made by putting other elements into another crystal's structure, and relaxing or resizing it with learned potentials"}, "ground_state": {"method": "r²SCAN", "program": "dft", "energy_above_hull_meV_per_atom": 0, "magnetic_order": "none"}, "notes_on_the_results": {"notes": ["Without the coupling, neither edge is a threefold level that lies clear of the other bands, so no split-off energy is given."]}, "run_times": {"this_property": ["r²SCAN+SOC single point with band energies (36 atoms, 24 k-points, with a search for the band edges over many further k-points): 43 s on 16 vCPUs (AMD EPYC)."]}}